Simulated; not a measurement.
{"property": "formation energy and charge levels of a defect in a 2D semiconductor or insulator", "host": "monolayer phosphorene (black phosphorus)", "formula": "P", "defect": "an adatom of Pt", "symbol": "Pt_ad", "series": ["Adatoms on monolayer phosphorene, with what is put in changing", "Monolayers with Pt as an adatom, with the host changing"], "method": "Plane-wave PAW DFT in our DFT code, on a free-standing monolayer that repeats only in its plane, with no symmetry and no vibrations. r²SCAN+rVV10 made 104 rough relaxations in a cell of 48 sites at one k-point, from different sites, remade bonds, random moves and net spins, and from the lowest neutral shapes among 120 relaxations in the learned potential PET-MAD and in another. r²SCAN+rVV10 relaxed the lowest few at each charge in the main cell of 144 sites at Γ, and HSE06, which has no dispersion here, relaxed the lowest few of those, and each charge's shape at the next. r²SCAN+rVV10 also tried HSE06's lowest. rev-vdW-DF2 relaxed only r²SCAN+rVV10's lowest, or failing that HSE06's. Each of these three functionals has its own lattice, which is held. Forces were brought under 0.025 eV/Å. The charges from −2 to +2 were tried. The screened hybrid is a single point on HSE06's structure. It is r²SCAN with a share of exact exchange that follows the sheet's calculated screening, from 7% at short range to 100% at long range. Spin–orbit coupling is only in the values that name it, which are single points with any moment along the normal. Each listed charge's lowest state in the main cell was tested by our DFT code's search for lower electronic states. A charged cell is corrected to a lone defect by our own form of the dielectric-slab correction (after Komsa and others, Phys. Rev. X 4, 031044), with r²SCAN+rVV10's static polarisabilities and the far atoms' potentials.", "lab_check_and_known_error": "This kind missed its lab check for levels, sites and ionisation energies, and passed it for the type of doping. The levels were measured by tunnelling in Mo and W dichalcogenides on substrates, while these sheets are free, and are themselves uncertain by 0.1 to 0.35 eV. With spin–orbit shifts added, HSE06's one-electron levels missed 21 measured depths by 0.30 eV on average (14% of the gap, against a mark of 10%), mostly by being shallower, and ordered 87% of clearly different pairs rightly. Its charge transition levels missed 12 by 0.29 eV (15%), the screened hybrid's by 0.27 (14%), and both ordered only 55% rightly. HSE06 had the measured type of doping in 24 of 26 cases, and the site, shape or spin in 10 of 14, some of them measured on thicker crystals, and two hosts' ionisation energies missed by 3% on average. Before doubtful measurements were set aside those were 25 of 29, 10 of 15 and, for three hosts, 6%. No formation energy was checked against a measurement. In r²SCAN+rVV10, and mostly in Mo and W dichalcogenides, a cell about twice as large moved formation energies and levels by 0.02 eV on average (under 1% of the mean energy or gap), though a shallow carrier's can move by 0.2. In that functional VASP repeated 49 formation energies to 0.02 eV on average (0.7% of their mean size), and 99 levels to under 0.01 eV (0.3% of the gap). In 59 cases from across this kind, a search with three times the starts found an HSE06 state that was over 0.1 eV lower (4% of a typical gap) at 10 of 195 charges, by up to 0.85 eV, though at none in a Mo or W dichalcogenide.", "definitions": "A defect counts as named while its guests stay near their sites and no other atom leaves its own by most of a bond. Other defects of the same atoms, such as swaps, weren't searched in full. Charge transition levels are thermodynamic, between the lowest shapes and spins found at each charge, and include the weakly screened energy of charging a sheet in vacuum. Of the band gaps, only the screened hybrid's and G₀W₀'s have that energy too, so a level just beyond another method's edge (a negative depth) can be inside a free sheet's gap. The screened hybrid's depths can be a few tenths of an eV too large, as its gap is mostly wider than G₀W₀'s and lacks spin–orbit coupling. A substrate or a dielectric would narrow the gap, and make donors and acceptors shallower. A carrier spreads over the cell if its mean weight on the outer half of the atoms is over 60% of that on all. A charge that is only such a carrier isn't counted, and a method that doesn't hold a charge has no value for its levels. A defect that is positive at mid-gap acts as a donor, and one that is negative as an acceptor, while a neutral one may still be a deep trap. There two charges are given where a level lies within 0.1 eV, and a neutral defect's spread carrier counts as given up. The screening length is 2π times the in-plane polarisability. One-electron levels are Kohn–Sham eigenvalues above that method's valence band, aligned by the far atoms with no charge correction. They're among the ten bands on either side of the last filled one, less those that spread over the cell. Without spin or spin–orbit coupling each holds two electrons. HSE06's solid reservoirs have r²SCAN+rVV10's cells, which are scaled to its own minimum unless they hold layers, chains or molecules. In a limit that is rich in one of the host's elements, the monolayer sets the other's, and no further compound is considered. A method in which the monolayer is unstable against its elements has no such limits. Heights count from the bent sheet, and nearest atoms are in Å from the defect's middle, with z along the normal. Moments are Hirshfeld's. A small v is a vacancy.", "notes": ["HSE06 suits metals poorly, so its formation energies that rest on metallic Pt are less sure, though the levels don't rest on that. In HSE06, r²SCAN+rVV10 and rev-vdW-DF2 that metal has a cohesion of about 4.9, 6.1 and 5.9 eV an atom.", "At the charge +2, r²SCAN+rVV10 didn't hold a further hole at the defect.", "At the charge +1, r²SCAN+rVV10 didn't hold a further hole at the defect.", "In HSE06 the level to the charge -2 lies well inside the conduction band, and isn't listed."], "host_values": {"lattice_constants_Å": {"HSE06": [3.284, 4.583], "r²SCAN+rVV10": [3.288, 4.587], "rev-vdW-DF2": [3.309, 4.541]}, "bonds_in_HSE06_Å": {"P–P": [2.2, 2.23]}, "band_gap_eV": {"HSE06": 1.6, "screened hybrid": 2.15, "r²SCAN+rVV10": 1.03, "rev-vdW-DF2": 0.78, "r²SCAN+rVV10 with spin–orbit coupling": 1.03, "G₀W₀ from r²SCAN, on HSE06's structure": 2.18}, "valence_band_from_the_vacuum_eV": {"HSE06": -5.46, "screened hybrid": -5.76, "r²SCAN+rVV10": -5.2, "rev-vdW-DF2": -5.16, "r²SCAN+rVV10 with spin–orbit coupling": -5.2}, "static_screening_length_in_r²SCAN+rVV10_Å": 32.4}, "formation_energy_when_neutral_eV": {"from fcc Pt": {"HSE06": 0.54, "r²SCAN+rVV10": 0.98, "rev-vdW-DF2": 0.92}}, "energy_released_as_the_free_neutral_atom_joins_the_sheet_eV": {"HSE06": 4.32, "r²SCAN+rVV10": 5.12, "rev-vdW-DF2": 4.98}, "charge_with_the_Fermi_level_at_mid_gap": {"HSE06": "0", "screened hybrid": "0", "r²SCAN+rVV10": "0", "rev-vdW-DF2": "0"}, "charges_stable_within_the_gap": {"HSE06": [0], "screened hybrid": [0]}, "charge_transition_levels": [{"transition": "(0/-1)", "caution": "Some of these results are doubtful; see the notes after them.", "from_the_vacuum_eV": {"HSE06": -3.46, "screened hybrid": -3.55, "r²SCAN+rVV10": -3.66, "r²SCAN+rVV10 with spin–orbit coupling": -3.69}, "above_the_valence_band_eV": {"HSE06": 1.99, "screened hybrid": 2.2, "r²SCAN+rVV10": 1.54, "r²SCAN+rVV10 with spin–orbit coupling": 1.51}, "below_the_conduction_band_eV": {"HSE06": -0.4, "screened hybrid": -0.05, "r²SCAN+rVV10": -0.51, "r²SCAN+rVV10 with spin–orbit coupling": -0.48}, "notes_on_the_results": {"caution": ["At the charge -1 the carrier is lower when spread over the cell in HSE06 and r²SCAN+rVV10, where a higher state that holds it is counted."]}}], "agreement_of_the_methods": "HSE06, r²SCAN+rVV10 and rev-vdW-DF2 agree on the sign of the formation energy from the elements, and span 0.44 eV, or 45% of the largest. HSE06, screened hybrid, r²SCAN+rVV10 and rev-vdW-DF2 agree on its charge at mid-gap. From the vacuum, the 3 functionals' (0/-1) levels span 0.20 eV, or 13% of HSE06's gap.", "states": [{"charge": 0, "method": "HSE06", "net_spin_μB": 0, "structure": "One Pt lies 1.12 Å beyond the sheet's outer plane of atoms, in a hollow, with 3 P at 2.20 and 2.33 (×2) Å.", "Bader_charges_e": ["Pt -0.33"], "one_electron_levels_in_the_gap_eV": {"HSE06": [], "r²SCAN+rVV10 with spin–orbit coupling": []}, "nearest_atoms": ["Pt 0.00 0.00 2.09", "P 0.00 -1.86 0.91", "P 1.53 1.37 0.99", "P -1.53 1.36 0.99", "P 0.00 2.93 0.87", "P 0.00 -1.00 -1.18"], "next_states_found": [{"higher_by_eV": {"HSE06": 0.26}, "net_spin_μB": 0, "structure": "One P lies 0.90 Å outwards and 0.76 Å sideways from a site of P, with 2 P at 2.20 and 2.22 Å and 1 Pt at 2.24 Å. From it, that site's other neighbours are 1 P at 3.23 Å. One Pt lies 0.46 Å beyond the sheet's outer plane of atoms, in a hollow, with 4 P at 2.24, 2.29, 2.33 and 2.77 Å. The sheet bends by 0.5 Å across the cell."}]}, {"charge": -1, "method": "HSE06", "net_spin_μB": 1, "structure": "One P lies 1.04 Å outwards and 0.85 Å sideways from a site of P, with 2 P at 2.21 Å and 1 Pt at 2.28 Å. From it, that site's other neighbours are 1 P at 3.46 Å. One Pt lies 0.47 Å beyond the sheet's outer plane of atoms, in a hollow, with 4 P at 2.28, 2.31, 2.34 and 2.76 Å. The sheet bends by 0.3 Å across the cell.", "largest_moments_μB": ["Pt 0.31", "P 0.13", "P 0.11", "P 0.05", "P 0.05"], "Bader_charges_e": ["P +0.01", "Pt -0.33"], "one_electron_levels_in_the_gap_eV": {"HSE06": ["0.14: up, filled, 95% on P, 5% on Pt", "1.21: up, filled, 76% on P, 24% on Pt", "0.21: down, filled, 93% on P, 7% on Pt"], "r²SCAN+rVV10 with spin–orbit coupling": ["0.11: filled", "0.98: filled"]}, "charge_correction_eV": 0.61, "nearest_atoms": ["P 0.20 0.98 2.32", "Pt -0.43 -1.11 1.65", "P 0.17 -0.86 -0.60", "P 2.00 1.88 1.41", "P -1.58 1.98 1.46", "P -1.36 -3.06 0.82", "P -2.85 0.16 1.29", "P 1.86 -3.06 1.08", "P 3.43 0.18 1.32", "P -1.47 -2.20 -1.24", "P -1.39 2.45 -0.70", "P 1.83 2.43 -0.75"]}], "lowest_neutral_shapes_of_the_search": [{"method": "r²SCAN+rVV10, roughly, in the small cell", "above_the_lowest_eV": 0.0, "net_spin_μB": 0, "structure": "One Pt lies 1.11 Å beyond the sheet's outer plane of atoms, in a hollow, with 3 P at 2.20 and 2.32 (×2) Å."}, {"method": "r²SCAN+rVV10, roughly, in the small cell", "above_the_lowest_eV": 0.12, "net_spin_μB": 0, "structure": "One P lies 0.90 Å outwards and 0.81 Å sideways from a site of P, with 2 P at 2.20 and 2.22 Å and 1 Pt at 2.25 Å. From it, that site's other neighbours are 1 P at 3.32 Å. One Pt lies 0.40 Å beyond the sheet's outer plane of atoms, in a hollow, with 4 P at 2.25, 2.30, 2.33 and 2.70 Å. The sheet bends by 0.2 Å across the cell."}, {"method": "r²SCAN+rVV10, roughly, in the small cell", "above_the_lowest_eV": 0.63, "net_spin_μB": 0, "structure": "One Pt lies 0.75 Å beyond the sheet's outer plane of atoms, in a hollow, with 4 P at 2.22, 2.28, 2.34 and 2.39 Å. Of the host's atoms, these have drawn apart: P–P from 2.21 to 3.27 Å. The sheet bends by 0.2 Å across the cell."}], "run_times": ["r²SCAN+rVV10 single point in our DFT code (48 atoms): 12 s on 4 vCPUs (AMD EPYC).", "r²SCAN+rVV10 rough relaxations of the search, up to eight in turn, in our DFT code, 16 runs (49 atoms): 155 to 752 s each on 4 vCPUs (AMD EPYC, Intel Xeon).", "relaxations with a learned potential, and not DFT (49 atoms): 8 s on one shared H100.", "relaxations with the learned potential PET-MAD, and not DFT (49 atoms): 140 s on 16 vCPUs (AMD EPYC).", "r²SCAN+rVV10 single point in our DFT code, 5 runs (144 to 145 atoms): 41 to 120 s each on 16 vCPUs (AMD EPYC, Intel Xeon).", "r²SCAN+rVV10 relaxation in our DFT code, 11 runs (145 atoms): 113 to 517 s each on 16 vCPUs (AMD EPYC, Intel Xeon).", "HSE06 single point in our DFT code (144 atoms): 13 s on one H200.", "HSE06 relaxation in our DFT code, 4 runs (145 atoms): 12 to 17 s each on one H200.", "HSE06 relaxation in our DFT code, 3 runs (145 atoms): 454 to 1,257 s each on 16 vCPUs (AMD EPYC, Intel Xeon).", "HSE06 search for a lower electronic state in our DFT code, 2 runs (145 atoms): 29 to 30 s each on one H200.", "r²SCAN+rVV10 search for a lower electronic state in our DFT code, in which at least one calculation stopped for want of memory (145 atoms): 217 s on 16 vCPUs (AMD EPYC).", "r²SCAN+rVV10 search for a lower electronic state in our DFT code (145 atoms): 21 s on one H200.", "screened hybrid single point in our DFT code (144 atoms): 36 s on one H200.", "screened hybrid single point with a search for a lower electronic state in our DFT code, 2 runs (145 atoms): 59 to 144 s each on one H200.", "rev-vdW-DF2 single point in our DFT code (144 atoms): 20 s on 16 vCPUs (AMD EPYC).", "rev-vdW-DF2 relaxation with a search for a lower electronic state in our DFT code, 3 runs (145 atoms): 180 to 265 s each on 16 vCPUs (AMD EPYC, Intel Xeon).", "r²SCAN+rVV10 spin–orbit single point in our DFT code (144 atoms): 17 s on one H200.", "r²SCAN+rVV10 spin–orbit single point with a search for a lower electronic state in our DFT code, 2 runs (145 atoms): 19 to 34 s each on one H200.", "r²SCAN+rVV10 search for a lower electronic state in our DFT code, 2 runs (145 atoms): 265 to 404 s each on 16 vCPUs (AMD EPYC, Intel Xeon).", "HSE06 search for a lower electronic state in our DFT code (145 atoms): 2,265 s on 32 vCPUs (Intel Xeon).", "screened hybrid single point with a search for a lower electronic state in our DFT code (145 atoms): 78 s on one H100.", "r²SCAN+rVV10 spin–orbit single point with a search for a lower electronic state in our DFT code (145 atoms): 20 s on one H100."]}